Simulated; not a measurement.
{"subject": "Segregation of Ir to the coincidence interface of Cu(111) with N-terminated TiN(111)", "series": ["Guests at the coincidence interface of Cu(111) with N-terminated TiN(111), in which the guest changes", "Ir at the interfaces of Cu (fcc), in which the other material or the faces that meet changes"], "method": "Plane-wave PAW r²SCAN, at a cutoff of 570 eV, with no spin–orbit coupling, zero-point energy or entropy. The periodic cell has 147 sites and one guest for every 0.66 nm² of the interface, 8.8 Å from its images. Its size is fixed, and its second interface, whose atoms are held, is 14.0 Å away across the Cu. The learned potential PET-MAD proposed forms at the interface from 19 starts. r²SCAN relaxed 4 of those forms, mostly the likeliest to be lowest. The perfect crystal, in a cell of 108 sites, was searched likewise. The starts had the guest both on sites and in holes, and an atom that it replaces goes to the perfect crystal. A guest beside a vacancy wasn't tried, and a large one may lie lower there. Nor was it tried on the sites of the TiN or inside that, where it may lie lower. Relaxations ran to 0.015 eV/Å, looser than the program's default, on 6 k-points with a Gaussian smearing of 0.25 eV. Each energy is a single point on 36 k-points, at a smearing of 0.15 eV, with a search for lower electronic states, extrapolated to no smearing. In those the program solves a few k-points and interpolates to the rest, which isn't its default, and the search's trials take a coarser mesh. The other cells' meshes are about as dense. The other methods are such single points on r²SCAN's lowest structures, scaled to their own volume of Cu: PBEsol (480 eV, lengths × 0.9964) and RPBE (480 eV, lengths × 1.0269). Neighbours are an element's atoms up to 1.25 times as far as its nearest. A segregation energy is a form's energy less that of the guest's lowest form in the perfect crystal, so a negative one means that the interface binds it. Whether the guest would dissolve or precipitate isn't tested.", "known_errors": "In our tests on 6 cases at interfaces, twice the area moved the lowest segregation energy by 0.04 eV on average (8% of the mean size, and at most 0.11 eV), and the change in the work of separation by 0.07 eV on average (8% of the mean size, and at most 0.18 eV). Harder searches on other potentials found a form over 0.05 eV lower, in the bulk or at the interface, in none of 20 random cases, and on the faces in 4 of 20. None of those tests had a compound wire or SiO2. ", "lab_check": "Too few measurements could be compared to pass or fail our segregation energies at interfaces. Against the only one, a loosely measured enthalpy at Al's interface with Al₂O₃, r²SCAN bound the guest too weakly, by 57% of the measured size.", "clean_interface": {"method": "r²SCAN", "surface_cells_of_wire_and_partner": [4, 3], "angle_between_their_shortest_lattice_vectors_deg": 30.0, "wire_strain_percent": 0, "partner_principal_strains_percent": [-2.4, -2.4], "wire_thickness_A": 14.0, "partner_thickness_A": 8.9, "wire_atoms_in_a_full_layer": 12, "wire_atoms_added_at_the_interface": 0, "wires_outer_layers": [{"atoms": 12, "spacing_from_the_partners_first_layer_A": 1.69}], "pairs_across_the_interface": {"Cu-N": {"shortest_A": 1.9, "within_2.44_A": {"pairs_per_nm2": 31.6, "mean_A": 2.13}}, "Cu-Ti": {"shortest_A": 2.81, "within_3.5_A": {"pairs_per_nm2": 27.1, "mean_A": 3.06}}}, "work_of_separation_J_m2": 2.07, "work_of_parting_one_layer_within_the_wire_J_m2": 3.47, "found_by": "learned potentials' searches over translations and the number of the wire's atoms, with the lowest forms relaxed in r²SCAN. The orientation and termination were chosen, and the interface was kept sharp."}, "in_the_perfect_crystal": [{"form": "in place of Cu", "r²SCAN": {"site_without_the_guest": {"neighbours": "12 Cu at a mean 2.53 Å", "Voronoi_volume_A3": 11.4}, "guest_to_neighbours_A": {"Cu": [2.56, 2.56, 2.56, 2.56, 2.56, 2.56, 2.56, 2.56, 2.56, 2.56, 2.56, 2.56]}, "guest_Voronoi_volume_A3": 11.9, "largest_move_of_the_host_A": 0.03, "guest_Bader_charge_e": -0.68, "guest_Hirshfeld_moment_muB": 0.0}, "PBEsol": {"guest_Hirshfeld_moment_muB": 0.0}, "RPBE": {"guest_Hirshfeld_moment_muB": 0.0}}], "at_the_interface": [{"form": "in place of Cu, 2.9 Å from the plane (the roomiest site)", "such_places_per_nm2": 4.52, "r²SCAN": {"site_without_the_guest": {"neighbours": "12 Cu at a mean 2.53 Å", "Voronoi_volume_A3": 11.5}, "guest_to_neighbours_A": {"Cu": [2.55, 2.56, 2.56, 2.56, 2.56, 2.56, 2.56, 2.56, 2.57, 2.59, 2.59, 2.59]}, "guest_Voronoi_volume_A3": 12.0, "largest_move_of_the_host_A": 0.06, "guest_Bader_charge_e": -0.66, "guest_Hirshfeld_moment_muB": 0.0, "segregation_energy_eV": 0.02}, "PBEsol": {"guest_Hirshfeld_moment_muB": 0.0}, "RPBE": {"guest_Hirshfeld_moment_muB": 0.0}}, {"form": "in place of Cu, 2.9 Å from the plane", "such_places_per_nm2": 13.55, "r²SCAN": {"site_without_the_guest": {"neighbours": "12 Cu at a mean 2.52 Å", "Voronoi_volume_A3": 11.4}, "guest_to_neighbours_A": {"Cu": [2.49, 2.54, 2.54, 2.55, 2.55, 2.56, 2.56, 2.57, 2.57, 2.57, 2.59, 2.61]}, "guest_Voronoi_volume_A3": 11.8, "largest_move_of_the_host_A": 0.06, "guest_Bader_charge_e": -0.67, "guest_Hirshfeld_moment_muB": 0.0, "segregation_energy_eV": 0.1}}, {"form": "in place of Cu, 0.8 Å from the plane", "such_places_per_nm2": 13.55, "r²SCAN": {"site_without_the_guest": {"neighbours": "2 N at a mean 2.17 Å, 9 Cu at a mean 2.53 Å and 3 Ti at a mean 3.28 Å", "Voronoi_volume_A3": 10.9}, "guest_to_neighbours_A": {"N": [2.1, 2.12], "Cu": [2.54, 2.58, 2.58, 2.58, 2.59, 2.6, 2.62, 2.62, 2.64], "Ti": [2.78, 3.44, 3.46]}, "guest_Voronoi_volume_A3": 11.2, "largest_move_of_the_host_A": 0.1, "guest_Bader_charge_e": -0.08, "guest_Hirshfeld_moment_muB": 0.0, "segregation_energy_eV": 0.72}}, {"form": "in place of Cu, 1.0 Å from the plane (the tightest site)", "such_places_per_nm2": 4.52, "r²SCAN": {"site_without_the_guest": {"neighbours": "1 N at a mean 1.90 Å and 9 Cu at a mean 2.50 Å", "Voronoi_volume_A3": 10.6}, "guest_to_neighbours_A": {"N": [1.95], "Cu": [2.48, 2.48, 2.48, 2.56, 2.56, 2.56, 2.58, 2.58, 2.58]}, "guest_Voronoi_volume_A3": 11.1, "largest_move_of_the_host_A": 0.1, "guest_Bader_charge_e": -0.3, "guest_Hirshfeld_moment_muB": 0.0, "segregation_energy_eV": 0.79}}], "lowest_form": {"segregation_energy_eV": {"r²SCAN": 0.02, "PBEsol": 0.01, "RPBE": -0.01}, "agreement": "In r²SCAN, PBEsol and RPBE the value is within 0.05 eV of zero."}, "cohesion": {"method": "The cell is parted between its two materials by 13 Å of vacuum, with a dipole correction, and relaxed. The change in the work of separation is the guest's energy on the faces less that in its lowest form at the interface (Rice and Wang's measure), so a positive one strengthens it and a negative one embrittles it. This is ideal brittle parting, with no plasticity, and it matters only as far as the guest gathers there. r²SCAN relaxed 4 of the potential's forms on the faces. The two materials stay joined at the cell's second interface.", "lab_check": "This sort missed its lab check, of the sign of a guest's effect on adhesion. With the guest in the lowest form that counted on either face, r²SCAN (in some cases r²SCAN+rVV10) had the right sign in 12 of 13 cases where it lowers a measured adhesion, and in 6 of 11 where it raises one (3 of 11 before we found values on oxides' faces unsound, and stopped counting them). With the guest kept on the wire's face those were 9 of 13 and 9 of 11. Most of the measurements are loose, and a bare face can be far more reactive than a real one.", "with_the_guest_on_the_face_of_the_wire": {"form": "in place of Cu, 2.0 Å beneath the outermost plane of the face of Cu", "r²SCAN": {"site_without_the_guest": {"neighbours": "12 Cu at a mean 2.52 Å", "Voronoi_volume_A3": 11.4}, "guest_to_neighbours_A": {"Cu": [2.54, 2.54, 2.54, 2.56, 2.56, 2.56, 2.56, 2.56, 2.56, 2.57, 2.57, 2.57]}, "guest_Voronoi_volume_A3": 11.8, "largest_move_of_the_host_A": 0.06, "guest_Bader_charge_e": -0.65, "guest_Hirshfeld_moment_muB": 0.0, "change_in_work_function_eV": 0.02, "segregation_energy_eV": 0.16}, "PBEsol": {"guest_Hirshfeld_moment_muB": 0.0}, "RPBE": {"guest_Hirshfeld_moment_muB": 0.0}, "change_in_work_of_separation_eV_per_guest": {"r²SCAN": 0.14, "PBEsol": 0.15, "RPBE": 0.15}, "at_this_coverage": {"r²SCAN": {"J_m2": 0.03, "percent_of_the_clean_work": 1.6}}, "agreement": "The methods agree on the sign. In r²SCAN, PBEsol and RPBE it raises the work of separation of the interface. They span 0.01 eV, or 7% of the largest."}, "with_the_guest_on_the_face_of_the_other_material": {"form": "added, 1.0 Å beyond the outermost plane of the face of TiN", "r²SCAN": {"guest_to_neighbours_A": {"N": [1.96, 1.96, 1.96], "Ti": [2.58, 2.58, 2.58]}, "largest_move_of_the_host_A": 0.13, "guest_Bader_charge_e": 0.76, "guest_Hirshfeld_moment_muB": 1.17, "change_in_work_function_eV": -1.52, "segregation_energy_eV": 1.79}, "PBEsol": {"guest_Hirshfeld_moment_muB": 0.91}, "RPBE": {"guest_Hirshfeld_moment_muB": 1.13}, "change_in_work_of_separation_eV_per_guest": {"r²SCAN": 1.77, "RPBE": 1.77}, "at_this_coverage": {"r²SCAN": {"J_m2": 0.43, "percent_of_the_clean_work": 20.6}}}}, "structure": {"about": "The lowest form at the interface, relaxed in r²SCAN, in Å, from the guest outwards. The interface is normal to z.", "cell": [[7.585, 4.379, 0.0], [-7.585, 4.379, 0.0], [0.0, 0.0, 22.909]], "atoms": "Ir 0.00 0.00 0.00; Cu -1.26 2.22 -0.06; Cu -1.29 -2.21 -0.06; Cu 2.56 -0.01 -0.06; Cu -2.56 -0.01 -0.06; Cu 1.27 2.22 -0.06; Cu 1.29 -2.21 -0.06; Cu 1.28 -0.77 2.09; Cu -1.30 -0.73 2.09; Cu 0.02 1.49 2.09; Cu -1.27 0.74 -2.13; Cu 0.00 -1.47 -2.13; Cu 1.27 0.74 -2.13; Cu -2.52 1.46 1.89; Cu 2.53 1.45 1.89; Cu 0.00 -2.92 1.89; Cu -2.53 -1.46 -2.13; Cu 0.00 2.92 -2.13; Cu 2.53 -1.46 -2.13; N 0.00 0.00 3.68; Cu 3.80 -0.72 2.03; Cu 0.00 4.37 -0.07; Cu -3.78 -2.19 -0.07; Cu 3.79 -2.18 -0.07; Cu -3.82 -0.76 2.03; Cu -3.80 0.73 -2.12; Cu 3.80 0.73 -2.12; Cu -1.26 -0.73 -4.19; Cu 1.27 -0.73 -4.19; Cu 0.00 1.46 -4.19; N -2.52 -1.46 3.63; N 0.01 2.91 3.63; N 2.53 -1.46 3.63; N -2.52 1.45 3.78; N 0.01 -2.92 3.78; N 2.53 1.46 3.78; Ti -1.68 0.00 4.74; Ti 0.84 1.46 4.74; Ti 0.85 -1.46 4.74; Cu -5.06 0.00 -0.03; Cu 5.06 0.00 -0.03; Cu -2.53 1.46 -4.19; Cu 0.00 -2.92 -4.19; Cu 2.53 1.46 -4.19; Cu -5.02 1.45 2.03; Cu 5.07 1.45 2.03; Cu -5.05 -1.45 -2.12; Cu 5.06 -1.45 -2.12; Cu -3.79 -0.73 -4.18; Cu -2.52 -2.92 -4.18; Cu 1.27 3.65 -4.18; Cu -1.26 3.65 -4.18; Cu 3.79 -0.73 -4.18; Cu 2.53 -2.92 -4.18; Ti -1.68 2.92 4.72; Ti -1.69 -2.92 4.72; Ti 3.38 0.00 4.72; N -5.05 0.00 3.65; Cu 0.00 0.00 -6.24; N 5.06 0.00 3.65; N -0.84 1.46 6.05; N -0.84 -1.46 6.05; N 1.69 0.00 6.05; Ti -4.21 -1.45 4.73; Ti -4.22 1.46 4.73; Cu 6.31 -0.73 2.03; Cu -6.33 -0.69 2.03; Cu -6.31 0.73 -2.12; Cu 6.32 0.73 -2.12; Cu 2.53 -0.01 -6.25; Cu 1.26 2.19 -6.25; Cu -1.27 -2.19 -6.25; Cu -2.53 0.00 -6.25; Cu -1.26 2.19 -6.25; Cu 1.27 -2.19 -6.25; N -3.37 0.00 6.05; N 1.69 2.92 6.05; N 1.69 -2.92 6.05; Ti 0.00 0.00 7.28; N 4.21 -1.46 6.05; N 4.22 1.46 6.05; Cu 0.00 4.37 -6.25; Cu 3.79 -2.19 -6.25; Cu -3.79 -2.19 -6.25; Ti -2.53 -1.46 7.28; Ti 0.00 2.92 7.28; Ti 2.53 -1.46 7.28; Ti -2.53 1.46 7.28; Ti 2.53 1.46 7.28; Ti 0.00 -2.92 7.28; Cu 5.06 0.00 -6.23; Cu -5.06 0.00 -6.23; Ti -6.74 -0.01 4.73; Cu 1.25 0.73 -8.30; Cu -1.26 0.72 -8.30; Cu 0.01 -1.45 -8.30; N -1.68 0.00 8.51; N 0.84 1.46 8.51; N 0.85 -1.46 8.51; Cu 0.00 2.92 -8.34; Cu -2.53 -1.46 -8.34; Cu 2.53 -1.46 -8.34; Ti 5.06 0.00 7.28; Ti -5.05 0.00 7.28; N 6.74 0.00 6.05; N -1.69 -2.92 8.51; N -1.68 2.92 8.51; N 3.37 0.00 8.51; Cu 3.80 0.72 -8.30; Cu -3.81 0.73 -8.30; N -4.21 -1.46 8.51; N -4.21 1.46 8.51; Cu -5.05 -1.45 -8.30; Cu 5.06 -1.45 -8.30; Ti -0.84 -1.45 9.83; Ti -0.84 1.46 9.83; Ti 1.68 -0.01 9.83; Ti -3.37 0.00 9.83; Ti 1.69 -2.92 9.83; Ti 1.68 2.93 9.83; Cu 6.31 0.73 -8.30; Cu -6.31 0.72 -8.30; Cu -1.25 -0.75 -10.39; Cu 1.28 -0.71 -10.39; Cu -0.02 1.46 -10.39; Cu 0.00 -2.92 -10.24; Cu -2.53 1.46 -10.24; Cu 2.53 1.46 -10.24; Ti 4.21 -1.45 9.83; Ti 4.22 1.46 9.83; N -6.74 0.00 8.51; N 0.00 0.00 10.91; Cu -3.78 -0.71 -10.39; Cu 2.51 -2.92 -10.39; Cu 1.28 3.63 -10.39; Cu 3.80 -0.75 -10.39; N 0.00 -2.92 10.77; N -2.53 1.46 10.77; N 2.53 1.46 10.77; N -2.53 -1.46 10.90; N 2.53 -1.46 10.90; N 0.00 2.92 10.90; Cu 5.03 1.46 -10.39; Ti 6.74 0.00 9.83; N -5.06 0.00 10.91; N 5.06 0.00 10.91; Cu 6.33 -0.71 -10.39"}, "run_times": ["relaxations with the learned potential PET-MAD, which propose the guest's sites, 3 runs (108 to 147 atoms): 133 to 244 s each on 16 vCPUs (AMD EPYC, Intel Xeon).", "r²SCAN relaxation, 10 runs (108 to 147 atoms): 110 to 432 s each on 8 vCPUs (AMD EPYC).", "r²SCAN single point, with a search for lower electronic states, in the DFT code, 3 runs (108 to 148 atoms): 45 to 73 s each on one H100.", "r²SCAN single point, with a search for lower electronic states, in the DFT code, 6 runs (108 to 147 atoms): 544 to 3,090 s each on 16 vCPUs (AMD EPYC, Intel Xeon).", "PBEsol stresses of the perfect crystal, for its lattice, in the DFT code (1 atoms): 4 s on 16 vCPUs (AMD EPYC).", "PBEsol single point, with a search for lower electronic states, in the DFT code, 2 runs (108 to 147 atoms): 380 to 780 s each on 16 vCPUs (AMD EPYC, Intel Xeon).", "PBEsol single point, with a search for lower electronic states, in the DFT code, 5 runs (108 to 148 atoms): 21 to 47 s each on one H100.", "RPBE stresses of the perfect crystal, for its lattice, in the DFT code (1 atoms): 5 s on 16 vCPUs (AMD EPYC).", "RPBE single point, with a search for lower electronic states, in the DFT code, 2 runs (108 to 147 atoms): 564 to 652 s each on 16 vCPUs (Intel Xeon).", "RPBE single point, with a search for lower electronic states, in the DFT code, 5 runs (108 to 148 atoms): 29 to 47 s each on one H100.", "r²SCAN relaxation, 2 runs (147 to 148 atoms): 20 to 42 s each on one H100.", "r²SCAN relaxation, 6 runs (147 to 148 atoms): 481 to 1,493 s each on 16 vCPUs (AMD EPYC, Intel Xeon).", "r²SCAN single point, with a search for lower electronic states, in the DFT code, in which at least one calculation stopped for want of memory, 3 runs: 232 to 288 s each on 16 vCPUs (Intel Xeon).", "r²SCAN single point, with a search for lower electronic states, in the DFT code, 3 runs (147 to 148 atoms): 987 to 1,492 s each on 32 vCPUs (Intel Xeon)."]}